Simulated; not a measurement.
{"formula": "KIO4", "space_group": "I4_1/a", "property": "point defect", "of": {"defect": "interstitial K"}, "method": {"name": "DD-RSH-CAM supercell at one k-point, with the atoms held where r²SCAN left them after a search in PBEsol, and corrected for its size", "program": "VASP 6.6.1, with our DFT code for the band gap and the permittivities, and pydefect 0.10.1 for the correction"}, "notes": ["Charges from +1 to −1 were calculated, in a supercell of 60 atoms whose images lie 11.0 Å apart. There, at one mean-value k-point, away from Γ, VASP relaxed eight defect structures with PBEsol, and then, with r²SCAN, the best at each charge that the defect held. A relaxation stops, often at its first step in the second functional, once it is predicted to gain under 4 meV more in the first or 8 meV in the second, and that gain is counted. One that runs out of steps may have up to 50 meV left. The size correction (after Kumagai and Oba) uses a static permittivity of 5.4 to 5.9 by axis.", "VASP then ran DD-RSH-CAM on four of the defect's structures and on the perfect cell, with the atoms held. Those are the states that were stable in r²SCAN or might become so, and the hybrid hasn't tested any other charge. The valence-band top is the perfect cell's highest level, moved by r²SCAN's step from its k-point to the true top, and the gap of 7.5 eV is DD-RSH-CAM's by our DFT code. These values leave out spin–orbit coupling, which hardly changes the ground state's gap. DD-RSH-CAM's share of exact exchange falls from 100% at short range to 38% at long range, which is the inverse of the crystal's electronic permittivity, and is half way between at 0.4 Å.", "A charge more negative than 0 would be unusual for this defect, and isn't counted.", "Each charge's spin was chosen at a k-point that splits degenerate levels, and in PBEsol unless another came close there, so a higher one may be the true one. Only its likeliest places were calculated, so a lower one may have been missed. Only the nearest neighbours are listed, so longer bonds may be left out.", "In our tests on nine oxides of Zn, Cd or main-group metals, DD-RSH-CAM's gap was always wider than the measured one, by 0.7 eV on average. So this gap may be too wide, and levels may lie nearer one edge or both than is given.", "The remaining notes are on the crystal's structure and ground state.", "The gap in r²SCAN is typically 20 to 30% too narrow, by our tests."], "caution": "Some of these results are doubtful; see the notes after them.", "values": {"host_band_gap_eV": 7.5, "stable_charges": [1, 0], "further_charges_may_be_stable": true, "transition_levels": [{"charges": "+1/0", "above_valence_band_eV": 5.98, "below_conduction_band_eV": 1.52}]}, "structure": {"origin_choice": 2, "cell": {"a": 5.746, "c": 12.481}, "sites": [["K", "4a", 0, 0.25, 0.125], ["I", "4b", 0, 0.25, 0.625], ["O", "16f", 0.1334, 0.0314, 0.7046]], "relaxed_in": "r²SCAN", "starting_structure": "a calculated one from the Materials Project"}, "ground_state": {"method": "r²SCAN", "program": "our DFT code", "energy_above_hull_meV_per_atom": 78, "magnetic_order": "none"}, "notes_on_the_results": {"notes": ["As the Fermi level rises through the gap, the defect's charge seems to go from +1 to 0, then −1. (+1/0) lies 5.98 eV above the valence-band top and 1.52 eV below the conduction-band bottom. (0/−1) isn't settled, and came out 6.84 eV above the valence-band top and 0.66 eV below the conduction-band bottom.", "Counting from the valence-band top, the study from r²SCAN's energies, in HSE06's gap of 4.4 eV, has (+1/0) at 2.98 eV. That puts (+1/0) 1.45 eV below HSE06's conduction-band bottom. That study's energy at a charge of 0 isn't plain r²SCAN's, whose self-interaction tends to spread a carrier. The trapped electron's energy is taken from its orbital, as calculated in the same structure without that carrier. Not all of that study's levels are settled.", "At a charge of +1, it has 6 O at 2.50 to 2.77 Å. At a charge of 0, with one unpaired electron and 83% of the atoms' spin on two O, it has 6 O at 2.47 to 2.76 Å. At a charge of −1, with two unpaired electrons and 86% of the atoms' spin on five O, it has 6 O at 2.54 to 2.74 Å.", "At a charge of 0, DD-RSH-CAM leaves a force of 1.2 eV/Å, net of any in the perfect cell, on an atom, so that state might gain up to some tenths of an eV by relaxing. With self-interaction taken out, the study in r²SCAN traps an electron 1.45 eV from the conduction-band bottom, at a charge of 0. Methods can differ by half an eV or more on such a carrier, even on one structure.", "At a charge of −1 the defect has more electrons than its kind usually holds. The extra electrons may be trapped on the host's atoms beside it, and no run shows whether they would be lower if trapped far away.", "No starting structure put a second electron into the first one's distortion, so a state with two may lie lower than any here, which would deepen its level or add one."], "on_the_method": {"known_error": "This sort of defect wasn't checked systematically, but donors' levels deeper than 0.1 eV were 0.4 eV from measured ones on average, and anion vacancies' 0.2 eV."}}, "run_times": {"this_property": ["Our DFT code, r²SCAN DFPT permittivity and Born charges with their ground state (12 atoms, 4×4×4 k-mesh, further k-points of its own for the field's response): 9 s on 16 vCPUs (AMD EPYC).", "Our DFT code, RPA@r²SCAN dielectric matrix at one q-point with its ground state (12 atoms, 4 k-points, 860 empty bands, 150 eV screening cutoff): 25 s on 16 vCPUs (Intel Xeon).", "Our DFT code, DD-RSH-CAM single point (12 atoms, 32 k-points): 18 s on 16 vCPUs (AMD EPYC).", "Our DFT code, DD-RSH-CAM's screened stand-in single point with band energies (12 atoms, 32 k-points, bands at 1 k-point): 42 s on 16 vCPUs (Intel Xeon).", "Our DFT code, r²SCAN single point (12 atoms, 4×4×4 k-mesh): 11 s on 4 vCPUs (Intel Xeon).", "Our DFT code, HSE06 single point with band energies (12 atoms, 32 k-points, bands at 1 k-point): 17 s on 16 vCPUs (AMD EPYC).", "Our DFT code, r²SCAN single point with band energies (12 atoms, 5×5×5 k-mesh, bands at 4 k-points): 13 s on 4 vCPUs (Intel Xeon).", "Our DFT code, r²SCAN DFPT Γ-point phonons, permittivity and Born charges with their ground state (12 atoms, 4×4×4 k-mesh, further k-points of its own for the field's response): 17 s on 16 vCPUs (AMD EPYC).", "pydefect, finite-size charge corrections, 18 runs: 2 to 3 s each on 4 vCPUs, summing to 42 s.", "Its runs, timed or not, include those on the perfect crystal, and the semilocal search for the defect's structures."]}}